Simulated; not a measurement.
{"formula": "Y2IrSn6", "space_group": "Cmmm", "property": "Mössbauer parameters", "of": {"nucleus": "193Ir"}, "method": {"name": "r²SCAN", "program": "dft", "known_error": "These runs use's own PAW data, which differ from the ground state's."}, "notes": ["Spin–orbit coupling is left out, which can move the gradients at and beside Ir and Sn. In our tests it moved some heavy elements' by next to nothing, and Bi's in Bi₂Se₃ by over half.", "The remaining notes are on the crystal's structure and ground state.", "r²SCAN puts grey tin, the reference for Sn, about 0.1 eV per atom too far below white tin, the metal (against the real difference in Mehl et al., arXiv:2010.07168). So a metal's formation energy can be about 0.1 eV too high for each Sn atom, as our fit to measured intermetallics also finds, with a wide scatter. That changes its energy above the hull only where elemental Sn is a competing phase."], "structure": {"cell": {"a": 4.346, "b": 23.226, "c": 4.45}, "sites": [["Y", "4i", 0, 0.1774, 0], ["Ir", "2c", 0.5, 0, 0.5], ["Sn", "4i", 0, 0.4305, 0], ["Sn", "4j", 0, 0.0714, 0.5], ["Sn", "4j", 0, 0.2928, 0.5]], "relaxed_in": "r²SCAN", "starting_structure": "a calculated one, made by putting other elements into a structure from the Materials Project or the Crystallography Open Database and relaxing it with the learned potential PET-OMat"}, "values": {"sites": {"Ir": {"isomer_shift_mm_per_s": -0.32, "quadrupole_splitting_mm_per_s": -0.62, "Vzz_1e21_V_per_m2": -3.97, "asymmetry": 0.28, "Vzz_axis": "along c"}}}, "ground_state": {"method": "r²SCAN", "program": "dft", "energy_above_hull_meV_per_atom": 46, "magnetic_order": "none"}, "notes_on_the_results": {"notes": ["The parameters are for atoms at rest. Velocities are for the γ ray of 73 keV. The splitting has the sign of eQVzz, for the ground level's tabulated quadrupole moment Q of +751 mb (Stone, IAEA, INDC(NDS)-0833, 2021).", "At Ir, a coarser mesh of k-points changes the quadrupole splitting by 0.04 mm/s.", "By Löwdin's projections in the DFT code, Ir's d orbitals hold 8.28 electrons, and dxy + dx²−y² − (dxz + dyz)/2 − dz² is 0.00, with z along the axis of Vzz. These counts move charge from anions to cations, so they compare only between sites with like neighbours, and to about 0.03 electron. A positive imbalance makes Vzz more positive, but uneven p orbitals, which aren't counted, often outweigh it.", "The isomer shift is against Ir metal, from the density at the nucleus by a straight line that is fitted to the measured shifts of 7 sites. So few sites make the known error itself unsure, and five of them are complex ions, which we calculated in salts of our own choice."]}, "run_times": {"this_property": ["r²SCAN single point with electric field gradients (9 atoms, 1,760 k-points): 2.2 min on 4 vCPUs (Intel Xeon).", "r²SCAN single point with electric field gradients on a coarser k-mesh as a check (9 atoms, 800 k-points): 84 s on 4 vCPUs (Intel Xeon).", "r²SCAN single point (9 atoms, 480 k-points): 71 s on 4 vCPUs (Intel Xeon).", "Together these used 19 vCPU-minutes."]}}